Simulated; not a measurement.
{"formula": "Pd6AgAu", "space_group": "P4/mmm", "property": "a calculation that gave no result", "of": {"calculation": "the spins' linear response", "settings": {"transition": "Curie", "functional": "r2SCAN"}}, "method": {"name": "the spins' linear response, for the crystal as relaxed in r²SCAN", "program": "dft"}, "caution": "The crystal's structure or ground state is in some doubt; see the notes after the results.", "structure": {"cell": {"a": 3.947, "c": 7.958}, "sites": [["Pd", "1a", 0, 0, 0], ["Pd", "1b", 0, 0, 0.5], ["Pd", "4i", 0, 0.5, 0.2492], ["Ag", "1c", 0.5, 0.5, 0], ["Au", "1d", 0.5, 0.5, 0.5]], "relaxed_in": "r²SCAN", "starting_structure": "a calculated one from the Alexandria database"}, "ground_state": {"method": "r²SCAN", "program": "dft", "energy_above_hull_meV_per_atom": 9, "magnetic_order": "ferromagnetic", "kind_of_order_is_decided_in_this_method": false}, "notes_on_the_results": {"notes": ["The calculation in r²SCAN gave no ordering temperature. On the response's finer mesh some of its spins lose over half of their moment, which makes it another magnetic state, so there are no values.", "The remaining notes are on the crystal's structure and ground state.", "The magnetic order is undecided, since the lowest states are too close to rank with confidence. DFT often gives a metal weak moments that the real one lacks, so this one's may not be real."]}, "run_times": {"this_calculation": ["r²SCAN single point (8 atoms, 128 k-points, spin-polarised, light settings): 11 s on 4 vCPUs (AMD EPYC).", "r²SCAN single point with exchange couplings (8 atoms, 1,183 k-points, spin-polarised): 56 min on 16 vCPUs (AMD EPYC).", "Together these used 15 vCPU-hours."]}}